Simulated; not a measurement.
{"formula": "Sc7IrBr12", "space_group": "R-3", "property": "Mössbauer parameters", "of": {"nucleus": "193Ir"}, "method": {"name": "r²SCAN+rVV10", "program": "dft", "known_error": "These runs use's own PAW data, which differ from the ground state's."}, "notes": ["Spin–orbit coupling is left out, which can move the gradients at and beside Ir. In our tests it moved some heavy elements' by next to nothing, and Bi's in Bi₂Se₃ by over half.", "The remaining notes are on the crystal's structure and ground state.", "With spin–orbit coupling a gap in r²SCAN+rVV10 is usually too narrow, so it needn't be nearer the real one than the gap without."], "caution": "The crystal's structure or ground state is in some doubt; see the notes after the results.", "values": {"sites": {"Ir": {"isomer_shift_mm_per_s": 3.95, "quadrupole_splitting_mm_per_s": -1.48, "Vzz_1e21_V_per_m2": -9.58, "asymmetry": 0, "Vzz_axis": "along c"}}}, "structure": {"cell": {"a": 13.902, "c": 9.608}, "sites": [["Sc", "3a", 0, 0, 0], ["Sc", "18f", 0.0462, 0.1665, 0.353], ["Ir", "3b", 0, 0, 0.5], ["Br", "18f", 0.0198, 0.5873, 0.1585], ["Br", "18f", 0.0498, 0.1756, 0.8396]], "relaxed_in": "r²SCAN+rVV10", "starting_structure": "a guess, made by putting other elements into another crystal's structure, and relaxing or resizing it with learned potentials"}, "ground_state": {"method": "r²SCAN+rVV10", "program": "dft", "energy_above_hull_meV_per_atom": 0, "magnetic_order": "none"}, "notes_on_the_results": {"notes": ["The parameters are for atoms at rest. Velocities are for the γ ray of 73 keV. The splitting has the sign of eQVzz, for the ground level's tabulated quadrupole moment Q of +751 mb (Stone, IAEA, INDC(NDS)-0833, 2021).", "By Löwdin's projections in the DFT code, Ir's d orbitals hold 7.88 electrons, and dxy + dx²−y² − (dxz + dyz)/2 − dz² is −0.01, with z along the axis of Vzz. These counts move charge from anions to cations, so they compare only between sites with like neighbours, and to about 0.03 electron. A positive imbalance makes Vzz more positive, but uneven p orbitals, which aren't counted, often outweigh it.", "The isomer shift is against Ir metal, from the density at the nucleus by a straight line that is fitted to the measured shifts of 7 sites. So few sites make the known error itself unsure, and five of them are complex ions, which we calculated in salts of our own choice.", "The remaining notes are on the crystal's structure and ground state.", "In r²SCAN+rVV10, a gap as narrow as this crystal's is often half the real one, or less.", "Spin–orbit coupling takes the ground state's density of states at the Fermi level from 0.00 to 0.51 per eV per atom."]}, "run_times": {"this_property": ["r²SCAN+rVV10 single point with electric field gradients (20 atoms, 180 k-points): 45 s on 4 vCPUs (Intel Xeon).", "r²SCAN+rVV10 single point (20 atoms, 180 k-points): 33 s on 16 vCPUs (Intel Xeon).", "Together these used 12 vCPU-minutes."]}}